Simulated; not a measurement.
{"material": "amorphous SiO₂/largely crystalline HfO₂ with an oxide layer of 50% Ga and 50% Sc", "family": "dipole layers between amorphous silica and largely crystalline hafnia", "design": {"dopant": "Ga", "codopant": "Sc", "share": 50}, "added_cations_1e14_per_cm2": {"Ga": 3.63, "Sc": 3.63}, "method": "Learned potentials made this structure. NEP89 quenched the two films, and PET-MAD relaxed them, and then, with every mass set to 25 u, melted the middle of the stack at 5000 K, held it at 3200 K for 4.5 ps, cooled it to 1400 K in 9 ps and then to 100 K, and relaxed it. r²SCAN at 500 eV (PAW, Γ point, dipole correction) then relaxed it for up to 12 steps, towards 0.12 eV/Å. Atoms tagged 0 stayed where the potentials put them, and those tagged 2 moved as one body. The undoped stacks' and crystalline oxides' values were calculated beforehand in the DFT code, with the same PAW files. A threshold shift is the vacuum step of a blank, which is the same stack with a layer of HfO₂, less this stack's.", "check_against_measurements": "This method missed its check: for six elements, differences between mean shifts were 0.32 V off, where 0.25 was allowed and predicting no change gives 0.44. That supports a large change's direction, and not its size. The other quantities are unchecked. No measured shift was compared for Ga. Measured with Sc alone, in other stacks: −0.05 V for a whole film of its oxide, with fixed charge taken out (Adachi et al., ECS Transactions 11(4), 157, 2007).", "limits": "There is no silicon channel, gate metal or fixed charge, and the layer was put at the interface by hand. The potentials have no explicit long-range electrostatics. PET-MAD's energies favour large dipoles more than r²SCAN's do, so it probably exaggerates differences between layers. The slab's free faces can set its gap. The melt's height is fixed by an assumed volume for each oxide, which the added thickness mostly repeats.", "note": "This is one small glass. Its step scatters from glass to glass by 0.6 to 1.2 V, depending on the layer, so only the mean of many is a prediction. A state's shares are as the DFT code divides it among the atoms, and another division would give other shares.", "zero_of_the_shifts": "The blank only adds HfO₂ to HfO₂, which should shift nothing, yet its vacuum step lies 0.26 ± 0.05 V from that of the stack with no layer, for an unknown cause. So the zero of these shifts is unsure by about that much, and those from the blank were mostly more negative than the measured ones. This layer's mean shift is negative from the blank and positive from the stack with no layer, so the calculation doesn't show which way it moves a threshold.", "threshold_shift_of_all_cells_V": {"mean": -0.052, "standard_error": 0.061, "cells": 126, "mean_from_the_stack_with_no_layer": 0.207}, "r2SCAN": {"vacuum_step_hafnia_less_silica_eV": -1.583, "slab_gap_eV": 4.443, "highest_filled_state_shares": {"O": 0.94, "Si": 0.01, "Hf": 0.02, "Sc": 0.01, "Ga": 0.01}, "lowest_empty_state_shares": {"O": 0.39, "Si": 0.0, "Hf": 0.61, "Sc": 0.0, "Ga": 0.0}, "threshold_shift_V": -0.078, "largest_force_left_eV_per_angstrom": 0.657, "dopants": {"Ga": {"effective_coordination_number": 4.22, "oxygen_bond_angstrom": 1.881, "share_of_its_oxygens_on_Si": 0.53, "share_of_its_oxygens_on_Hf": 0.47}, "Sc": {"effective_coordination_number": 5.02, "oxygen_bond_angstrom": 2.102, "share_of_its_oxygens_on_Si": 0.38, "share_of_its_oxygens_on_Hf": 0.56}}, "Si_O_Si_bridges": 42, "oxygens_on_one_Si": 12, "O_O_bonds": 0}, "structure_from_the_learned_potentials": {"cell_angstrom": [10.5, 10.5, 29.0], "elements": "O O O O O O Si O O O O Si O Si O O O O O O Si Si O O O Si O O Si Si O O Si O O O Si Si O O O Si O Si O Si O O O O O Si Si Si O O Si Si O Si O Si O Si O O O Si O O O Si O Hf Hf O O Hf O Hf Hf O O Hf O O Hf O O O O O Hf Hf Hf O O O O O O Hf O Hf O O O Hf O Hf O Hf Hf Hf O O Hf O O O O O O Hf O O O O O O O O Hf O O O Hf Hf O O Hf Hf O O O O O O Sc Ga O O Ga O O Ga O Sc Ga O Sc O Sc O", "tags": "01110010100100101010101110010100001011001011010001100111001001001101110112221122112222222111111122212222122211122111112121111222112112212122211111111111111111111111", "positions_angstrom": [[5.513, 0.102, 5.779], [9.817, 0.796, 10.225], [10.45, 6.544, 12.381], [6.288, 6.795, 10.393], [1.048, 9.253, 6.543], [4.401, 6.578, 8.668], [4.323, 3.433, 9.903], [0.268, 1.223, 5.738], [4.18, 1.989, 10.704], [9.171, 1.807, 7.724], [7.974, 6.078, 5.61], [6.495, 3.458, 13.0], [6.774, 4.021, 6.588], [9.333, 6.546, 8.352], [8.159, 0.344, 12.194], [2.059, 8.61, 8.857], [0.197, 0.535, 12.879], [5.366, 3.629, 8.67], [9.278, 6.775, 10.004], [2.837, 3.448, 9.23], [5.19, 7.646, 9.561], [8.251, 4.642, 6.389], [5.608, 10.321, 12.818], [9.849, 8.976, 11.357], [2.051, 4.54, 16.37], [6.03, 10.327, 8.794], [4.247, 4.987, 6.626], [6.404, 0.188, 10.29], [10.263, 1.562, 8.877], [2.612, 8.76, 10.378], [8.074, 7.434, 7.797], [4.642, 2.486, 6.371], [9.298, 1.867, 6.104], [9.106, 3.44, 5.667], [6.329, 2.231, 11.957], [2.879, 0.58, 6.278], [6.617, 0.656, 11.831], [1.482, 6.18, 11.925], [4.71, 0.629, 8.253], [7.489, 8.835, 5.683], [3.018, 1.156, 13.06], [4.408, 0.924, 6.663], [1.96, 7.605, 11.286], [2.901, 1.278, 11.426], [7.22, 0.104, 7.74], [2.749, 5.993, 16.29], [5.75, 8.758, 8.556], [9.016, 5.047, 7.778], [2.831, 7.26, 6.722], [1.704, 2.388, 11.305], [2.484, 10.318, 10.84], [1.318, 0.357, 6.659], [1.547, 7.996, 7.449], [1.492, 3.542, 10.157], [2.434, 5.666, 13.119], [1.366, 5.023, 10.773], [7.268, 7.373, 6.364], [4.265, 6.544, 7.046], [6.999, 4.749, 12.094], [5.257, 3.793, 7.057], [1.049, 0.831, 8.196], [5.842, 5.717, 11.515], [5.643, 7.14, 6.403], [7.098, 10.354, 6.128], [4.67, 4.682, 10.93], [4.203, 8.45, 10.538], [0.276, 7.023, 7.732], [9.693, 0.067, 11.703], [7.653, 2.948, 13.976], [0.214, 3.083, 9.306], [8.124, 0.929, 5.466], [9.333, 7.44, 11.548], [7.279, 1.743, 17.744], [0.437, 1.756, 23.103], [0.438, 7.011, 23.101], [5.69, 2.909, 23.525], [9.041, 2.25, 16.028], [5.723, 2.976, 18.288], [9.192, 8.161, 23.526], [9.189, 9.596, 21.997], [0.599, 0.85, 19.36], [9.183, 9.732, 19.854], [2.183, 8.158, 23.527], [7.437, 7.012, 23.106], [7.437, 0.507, 21.517], [3.937, 0.507, 21.515], [2.188, 4.345, 22.004], [5.688, 8.16, 23.534], [9.188, 5.718, 23.475], [5.669, 4.512, 19.892], [6.558, 7.279, 15.506], [4.011, 4.071, 17.971], [7.658, 0.659, 15.846], [5.016, 7.727, 16.67], [7.47, 0.423, 19.38], [9.119, 5.32, 14.852], [7.441, 3.233, 21.71], [3.938, 5.758, 21.519], [0.441, 5.75, 21.522], [3.832, 9.254, 17.843], [0.439, 3.224, 21.712], [3.937, 7.009, 23.106], [5.685, 0.469, 23.471], [2.187, 9.594, 21.996], [9.198, 1.744, 19.448], [0.438, 8.474, 21.703], [2.191, 5.716, 23.476], [5.689, 4.349, 22.0], [4.66, 9.08, 15.148], [4.097, 0.374, 19.299], [10.205, 4.853, 17.692], [5.687, 9.597, 22.002], [9.192, 4.347, 22.004], [7.369, 5.747, 19.341], [8.882, 7.023, 19.14], [9.119, 4.523, 19.918], [2.498, 2.632, 17.256], [5.798, 9.754, 19.834], [2.186, 2.906, 23.533], [5.749, 6.768, 18.508], [3.938, 3.232, 21.715], [2.453, 1.716, 19.233], [2.106, 4.965, 19.782], [3.997, 5.569, 19.294], [9.535, 7.569, 16.322], [9.187, 0.466, 23.47], [3.939, 8.48, 21.717], [0.437, 0.5, 21.518], [2.239, 9.783, 19.888], [5.716, 1.754, 19.785], [7.437, 5.759, 21.522], [1.666, 7.021, 15.75], [9.503, 8.621, 18.042], [9.188, 2.908, 23.53], [5.686, 5.718, 23.474], [4.165, 6.107, 15.486], [7.438, 1.763, 23.099], [0.229, 5.762, 19.416], [7.437, 8.48, 21.715], [2.186, 0.464, 23.468], [3.937, 1.759, 23.1], [9.113, 3.064, 17.916], [3.307, 6.691, 17.698], [0.849, 7.491, 18.621], [4.329, 1.572, 17.585], [7.933, 9.854, 17.533], [7.363, 4.308, 17.93], [5.233, 6.622, 12.756], [6.125, 8.625, 13.741], [9.266, 3.475, 14.53], [0.602, 9.952, 17.854], [0.573, 2.338, 17.853], [2.1, 8.784, 18.271], [2.441, 1.531, 15.529], [7.726, 9.486, 14.718], [1.316, 1.679, 13.85], [0.473, 3.246, 14.071], [8.379, 7.252, 14.715], [4.137, 5.439, 13.695], [5.089, 3.876, 13.725], [4.223, 0.568, 14.713], [5.898, 1.221, 15.364], [0.118, 5.808, 16.01], [8.087, 7.505, 12.638]]}, "structure_after_r2SCAN": {"cell_angstrom": [10.5, 10.5, 29.0], "elements": "O O O O O O Si O O O O Si O Si O O O O O O Si Si O O O Si O O Si Si O O Si O O O Si Si O O O Si O Si O Si O O O O O Si Si Si O O Si Si O Si O Si O Si O O O Si O O O Si O Hf Hf O O Hf O Hf Hf O O Hf O O Hf O O O O O Hf Hf Hf O O O O O O Hf O Hf O O O Hf O Hf O Hf Hf Hf O O Hf O O O O O O Hf O O O O O O O O Hf O O O Hf Hf O O Hf Hf O O O O O O Sc Ga O O Ga O O Ga O Sc Ga O Sc O Sc O", "tags": "01110010100100101010101110010100001011001011010001100111001001001101110112221122112222222111111122212222122211122111112121111222112112212122211111111111111111111111", "positions_angstrom": [[5.513, 0.102, 5.779], [9.818, 0.744, 10.191], [10.415, 6.537, 12.378], [6.304, 6.722, 10.314], [1.048, 9.253, 6.543], [4.401, 6.578, 8.668], [4.322, 3.379, 9.871], [0.268, 1.223, 5.738], [4.218, 1.922, 10.611], [9.171, 1.807, 7.724], [7.974, 6.078, 5.61], [6.47, 3.333, 12.892], [6.774, 4.021, 6.588], [9.333, 6.546, 8.352], [8.24, 0.343, 12.22], [2.059, 8.61, 8.857], [0.274, 0.436, 12.796], [5.366, 3.629, 8.67], [9.334, 6.688, 9.966], [2.837, 3.448, 9.23], [5.206, 7.632, 9.547], [8.251, 4.642, 6.389], [5.781, 10.158, 12.858], [9.809, 8.913, 11.305], [2.39, 3.966, 16.001], [6.03, 10.327, 8.794], [4.247, 4.987, 6.626], [6.458, 0.057, 10.302], [10.263, 1.562, 8.877], [2.626, 8.733, 10.369], [8.074, 7.434, 7.797], [4.642, 2.486, 6.371], [9.298, 1.867, 6.104], [9.106, 3.44, 5.667], [6.357, 2.114, 11.84], [2.879, 0.58, 6.278], [6.682, 0.547, 11.833], [1.453, 6.164, 11.909], [4.71, 0.629, 8.253], [7.489, 8.835, 5.683], [3.205, 1.026, 12.991], [4.408, 0.924, 6.663], [1.953, 7.579, 11.29], [2.979, 1.22, 11.399], [7.22, 0.104, 7.74], [2.998, 5.426, 16.213], [5.75, 8.758, 8.556], [9.016, 5.047, 7.778], [2.831, 7.26, 6.722], [1.787, 2.359, 11.324], [2.492, 10.288, 10.792], [1.318, 0.357, 6.659], [1.547, 7.996, 7.449], [1.514, 3.502, 10.181], [2.33, 5.604, 13.162], [1.361, 4.994, 10.784], [7.268, 7.373, 6.364], [4.265, 6.544, 7.046], [6.989, 4.627, 11.992], [5.257, 3.793, 7.057], [1.049, 0.831, 8.196], [5.861, 5.62, 11.412], [5.643, 7.14, 6.403], [7.098, 10.354, 6.128], [4.632, 4.626, 10.899], [4.21, 8.396, 10.552], [0.276, 7.023, 7.732], [9.733, 0.005, 11.654], [7.544, 2.842, 13.942], [0.212, 3.06, 9.361], [8.124, 0.929, 5.466], [9.312, 7.381, 11.446], [7.751, 0.851, 17.453], [0.668, 0.651, 22.593], [0.668, 5.906, 22.591], [5.92, 1.804, 23.014], [9.276, 1.486, 15.552], [5.977, 1.937, 17.525], [9.422, 7.055, 23.016], [9.419, 8.491, 21.487], [0.836, -0.144, 18.925], [9.365, 8.694, 19.4], [2.413, 7.053, 23.017], [7.668, 5.907, 22.596], [7.667, -0.598, 21.006], [4.167, -0.599, 21.004], [2.418, 3.24, 21.494], [5.918, 7.055, 23.024], [9.418, 4.613, 22.965], [5.949, 3.41, 19.375], [6.801, 6.743, 15.131], [4.352, 3.214, 17.422], [7.938, -0.055, 15.549], [5.405, 7.135, 16.444], [7.701, -0.571, 18.936], [9.303, 4.787, 14.414], [7.671, 2.128, 21.2], [4.168, 4.653, 21.009], [0.671, 4.644, 21.012], [3.964, 8.428, 17.359], [0.67, 2.118, 21.202], [4.167, 5.904, 22.596], [5.915, -0.636, 22.961], [2.417, 8.489, 21.486], [9.48, 0.727, 19.11], [0.668, 7.368, 21.193], [2.421, 4.611, 22.966], [5.92, 3.244, 21.49], [5.086, 8.722, 15.046], [4.253, -0.6, 18.812], [10.479, 3.991, 17.085], [5.918, 8.492, 21.492], [9.422, 3.242, 21.493], [7.574, 4.705, 18.814], [9.065, 5.973, 18.607], [9.387, 3.457, 19.365], [2.67, 1.951, 17.06], [5.985, 8.735, 19.327], [2.416, 1.8, 23.022], [6.014, 5.805, 18.114], [4.168, 2.127, 21.205], [2.68, 0.801, 18.89], [2.35, 3.838, 19.194], [4.302, 4.554, 18.893], [9.844, 6.844, 15.828], [9.417, -0.639, 22.96], [4.169, 7.375, 21.207], [0.667, -0.606, 21.008], [2.438, 8.771, 19.376], [5.886, 0.738, 19.084], [7.667, 4.654, 21.012], [1.88, 6.518, 15.903], [9.692, 7.64, 17.608], [9.418, 1.803, 23.019], [5.916, 4.613, 22.964], [4.324, 5.774, 15.317], [7.668, 0.658, 22.589], [0.474, 4.774, 18.87], [7.667, 7.375, 21.205], [2.417, -0.641, 22.958], [4.167, 0.654, 22.59], [9.394, 2.172, 17.608], [3.533, 5.943, 17.666], [0.963, 6.607, 18.393], [4.352, 0.645, 17.006], [8.064, 8.909, 17.108], [7.593, 3.371, 17.347], [5.189, 6.485, 12.638], [6.345, 8.256, 13.508], [9.281, 2.927, 14.299], [0.753, 9.023, 17.378], [0.778, 1.466, 17.534], [2.226, 7.765, 17.66], [2.487, 0.973, 15.351], [8.041, 8.945, 14.347], [1.492, 1.415, 13.811], [0.62, 3.004, 14.141], [8.629, 6.653, 14.32], [4.103, 5.249, 13.508], [5.024, 3.69, 13.551], [4.504, 0.172, 14.783], [6.225, 0.948, 15.406], [0.509, 4.971, 15.352], [7.984, 7.26, 12.343]]}, "run_times": ["melt and quench of 2 cells with the learned potential PET-MAD, 64 runs (164 atoms): 2,582 to 6,351 s each on 4 vCPUs (AMD EPYC, Intel Xeon).", "r²SCAN relaxation, 127 runs (164 atoms): 113 to 1,102 s each on 16 vCPUs (AMD EPYC, Intel Xeon).", "HSE06 single point, 4 runs (164 atoms): 692 to 893 s each on 16 vCPUs (AMD EPYC, Intel Xeon)."]}